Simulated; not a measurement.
{"series": "Responses to fields and strains: GaN with 4 Mg on cation sites and 4 Ti on cation sites, in a cell of 48 formula units, as a film", "what_changes": "the strain", "about": "These values are gathered from the members' own records, and the series may have further members that aren't given here. A pair of members is compared in the methods that have both. The methods disagree on it if two put it in opposite orders, each by more than any stated margin, and it's otherwise too close to tell if one is within that margin. Signs are counted likewise. A percentage is null where the mean size is within the margin. Agreement between methods doesn't show that they're right.", "quantities": [{"quantity": "the wurtzite phase's static permittivity along c", "methods_and_checks": ["DFT, for one domain at 0 K, from structures that the learned potential PET-MAD proposed. Each functional has its own relaxations. Against measurements, the static permittivity of stress-free cells in r²SCAN+rVV10 had errors of +0 to +1% (2 values) in GaN."], "members": [{"member": "-2%", "r²SCAN+rVV10": 11.43, "r²SCAN": 11.54, "PBEsol": 12.2, "LDA": 11.75}, {"member": "0%", "r²SCAN+rVV10": 11.87, "r²SCAN": 11.97, "PBEsol": 12.7, "LDA": 12.24}, {"member": "2%", "r²SCAN+rVV10": 12.38, "r²SCAN": 12.45, "PBEsol": 13.29, "LDA": 12.83}], "agreement": {"margin": 0.05, "all methods": {"on_each_member's_sign": {"agree": 3, "disagree": 0}, "on_each_pair's_order": {"agree": 3, "disagree": 0}}, "r²SCAN against r²SCAN+rVV10": {"on_each_member's_sign": {"agree": 3, "disagree": 0}, "on_each_pair's_order": {"agree": 3, "disagree": 0}, "mean_difference": 0.0933, "mean_absolute_difference_as_percent_of_the_mean_size": 0.8, "mean_absolute_difference_in_changes_between_members_as_percent_of_their_mean_size": 4.2}, "PBEsol against r²SCAN+rVV10": {"on_each_member's_sign": {"agree": 3, "disagree": 0}, "on_each_pair's_order": {"agree": 3, "disagree": 0}, "mean_difference": 0.837, "mean_absolute_difference_as_percent_of_the_mean_size": 7.0, "mean_absolute_difference_in_changes_between_members_as_percent_of_their_mean_size": 14.7}, "LDA against r²SCAN+rVV10": {"on_each_member's_sign": {"agree": 3, "disagree": 0}, "on_each_pair's_order": {"agree": 3, "disagree": 0}, "mean_difference": 0.38, "mean_absolute_difference_as_percent_of_the_mean_size": 3.2, "mean_absolute_difference_in_changes_between_members_as_percent_of_their_mean_size": 13.7}}}, {"quantity": "the wurtzite phase's e33, in C/m²", "methods_and_checks": ["DFT, for one domain at 0 K, from structures that the learned potential PET-MAD proposed. Each functional has its own relaxations. This quantity wasn't checked against measurements in GaN."], "members": [{"member": "-2%", "r²SCAN+rVV10": 0.67, "r²SCAN": 0.6, "PBEsol": 0.65, "LDA": 0.72}, {"member": "0%", "r²SCAN+rVV10": 0.99, "r²SCAN": 0.92, "PBEsol": 0.97, "LDA": 1.05}, {"member": "2%", "r²SCAN+rVV10": 1.35, "r²SCAN": 1.27, "PBEsol": 1.33, "LDA": 1.41}], "agreement": {"margin": 0.015, "all methods": {"on_each_member's_sign": {"agree": 3, "disagree": 0}, "on_each_pair's_order": {"agree": 3, "disagree": 0}}, "r²SCAN against r²SCAN+rVV10": {"on_each_member's_sign": {"agree": 3, "disagree": 0}, "on_each_pair's_order": {"agree": 3, "disagree": 0}, "mean_difference": -0.0733, "mean_absolute_difference_as_percent_of_the_mean_size": 7.3, "mean_absolute_difference_in_changes_between_members_as_percent_of_their_mean_size": 1.5}, "PBEsol against r²SCAN+rVV10": {"on_each_member's_sign": {"agree": 3, "disagree": 0}, "on_each_pair's_order": {"agree": 3, "disagree": 0}, "mean_difference": -0.02, "mean_absolute_difference_as_percent_of_the_mean_size": 2.0, "mean_absolute_difference_in_changes_between_members_as_percent_of_their_mean_size": 0.0}, "LDA against r²SCAN+rVV10": {"on_each_member's_sign": {"agree": 3, "disagree": 0}, "on_each_pair's_order": {"agree": 3, "disagree": 0}, "mean_difference": 0.0567, "mean_absolute_difference_as_percent_of_the_mean_size": 5.6, "mean_absolute_difference_in_changes_between_members_as_percent_of_their_mean_size": 1.5}}}, {"quantity": "the wurtzite phase's d33 with its plane clamped, in pm/V", "methods_and_checks": ["DFT, for one domain at 0 K, from structures that the learned potential PET-MAD proposed. Each functional has its own relaxations. This quantity wasn't checked against measurements in GaN."], "members": [{"member": "-2%", "r²SCAN+rVV10": 1.74, "r²SCAN": 1.57, "PBEsol": 1.78, "LDA": 1.86}, {"member": "0%", "r²SCAN+rVV10": 2.91, "r²SCAN": 2.71, "PBEsol": 3.02, "LDA": 3.06}, {"member": "2%", "r²SCAN+rVV10": 4.51, "r²SCAN": 4.25, "PBEsol": 4.71, "LDA": 4.71}], "agreement": {"margin": 0.05, "all methods": {"on_each_member's_sign": {"agree": 3, "disagree": 0}, "on_each_pair's_order": {"agree": 3, "disagree": 0}}, "r²SCAN against r²SCAN+rVV10": {"on_each_member's_sign": {"agree": 3, "disagree": 0}, "on_each_pair's_order": {"agree": 3, "disagree": 0}, "mean_difference": -0.21, "mean_absolute_difference_as_percent_of_the_mean_size": 6.9, "mean_absolute_difference_in_changes_between_members_as_percent_of_their_mean_size": 3.2}, "PBEsol against r²SCAN+rVV10": {"on_each_member's_sign": {"agree": 3, "disagree": 0}, "on_each_pair's_order": {"agree": 3, "disagree": 0}, "mean_difference": 0.117, "mean_absolute_difference_as_percent_of_the_mean_size": 3.8, "mean_absolute_difference_in_changes_between_members_as_percent_of_their_mean_size": 5.8}, "LDA against r²SCAN+rVV10": {"on_each_member's_sign": {"agree": 3, "disagree": 0}, "on_each_pair's_order": {"agree": 3, "disagree": 0}, "mean_difference": 0.157, "mean_absolute_difference_as_percent_of_the_mean_size": 5.1, "mean_absolute_difference_in_changes_between_members_as_percent_of_their_mean_size": 2.9}}}, {"quantity": "the wurtzite phase's thickness coupling kt², in %", "methods_and_checks": ["DFT, for one domain at 0 K, from structures that the learned potential PET-MAD proposed. Each functional has its own relaxations. This quantity wasn't checked against measurements in GaN."], "members": [{"member": "-2%", "r²SCAN+rVV10": 1.1, "r²SCAN": 0.9, "PBEsol": 1.1, "LDA": 1.3}, {"member": "0%", "r²SCAN+rVV10": 2.7, "r²SCAN": 2.3, "PBEsol": 2.5, "LDA": 2.9}, {"member": "2%", "r²SCAN+rVV10": 5.3, "r²SCAN": 4.7, "PBEsol": 5.0, "LDA": 5.5}], "agreement": {"margin": 0.15, "all methods": {"on_each_member's_sign": {"agree": 3, "disagree": 0}, "on_each_pair's_order": {"agree": 3, "disagree": 0}}, "r²SCAN against r²SCAN+rVV10": {"on_each_member's_sign": {"agree": 3, "disagree": 0}, "on_each_pair's_order": {"agree": 3, "disagree": 0}, "mean_difference": -0.4, "mean_absolute_difference_as_percent_of_the_mean_size": 13.2, "mean_absolute_difference_in_changes_between_members_as_percent_of_their_mean_size": 9.5}, "PBEsol against r²SCAN+rVV10": {"on_each_member's_sign": {"agree": 3, "disagree": 0}, "on_each_pair's_order": {"agree": 3, "disagree": 0}, "mean_difference": -0.167, "mean_absolute_difference_as_percent_of_the_mean_size": 5.5, "mean_absolute_difference_in_changes_between_members_as_percent_of_their_mean_size": 7.1}, "LDA against r²SCAN+rVV10": {"on_each_member's_sign": {"agree": 3, "disagree": 0}, "on_each_pair's_order": {"agree": 3, "disagree": 0}, "mean_difference": 0.2, "mean_absolute_difference_as_percent_of_the_mean_size": 6.6, "mean_absolute_difference_in_changes_between_members_as_percent_of_their_mean_size": 0.0}}}, {"quantity": "the wurtzite phase's C33, in GPa", "methods_and_checks": ["DFT, for one domain at 0 K, from structures that the learned potential PET-MAD proposed. Each functional has its own relaxations. Against measurements, the stiffness of stress-free cells in r²SCAN+rVV10 had errors of −2 to +5% (5 values) in GaN."], "members": [{"member": "-2%", "r²SCAN+rVV10": 386.0, "r²SCAN": 381.0, "PBEsol": 364.0, "LDA": 389.0}, {"member": "0%", "r²SCAN+rVV10": 341.0, "r²SCAN": 338.0, "PBEsol": 321.0, "LDA": 343.0}, {"member": "2%", "r²SCAN+rVV10": 299.0, "r²SCAN": 298.0, "PBEsol": 282.0, "LDA": 300.0}], "agreement": {"margin": 1.5, "all methods": {"on_each_member's_sign": {"agree": 3, "disagree": 0}, "on_each_pair's_order": {"agree": 3, "disagree": 0}}, "r²SCAN against r²SCAN+rVV10": {"on_each_member's_sign": {"agree": 3, "disagree": 0}, "on_each_pair's_order": {"agree": 3, "disagree": 0}, "mean_difference": -3.0, "mean_absolute_difference_as_percent_of_the_mean_size": 0.9, "mean_absolute_difference_in_changes_between_members_as_percent_of_their_mean_size": 4.6}, "PBEsol against r²SCAN+rVV10": {"on_each_member's_sign": {"agree": 3, "disagree": 0}, "on_each_pair's_order": {"agree": 3, "disagree": 0}, "mean_difference": -19.7, "mean_absolute_difference_as_percent_of_the_mean_size": 5.8, "mean_absolute_difference_in_changes_between_members_as_percent_of_their_mean_size": 5.7}, "LDA against r²SCAN+rVV10": {"on_each_member's_sign": {"agree": 3, "disagree": 0}, "on_each_pair's_order": {"agree": 3, "disagree": 0}, "mean_difference": 2.0, "mean_absolute_difference_as_percent_of_the_mean_size": 0.6, "mean_absolute_difference_in_changes_between_members_as_percent_of_their_mean_size": 2.3}}}]}